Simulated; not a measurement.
{"formula": "K3CeBr6", "space_group": "P2_1/c", "property": "magnetic ordering temperature, exchange couplings and magnons", "method": {"name": "r²SCAN+U (U = 1 eV on Ce) fit to collinear orders' energies, with a classical Monte Carlo", "program": "The DFT code and UppASD 6.0.2", "known_error": "Our tests had too few crystals with such spins to give its error."}, "notes": ["These values belong to the calculated collinear order, which may well not be the real one, and another order would have others.", "The couplings are from the energies of collinear orders, with the relaxed crystal held. 13 runs were made, in cells of up to 40 atoms. The k-meshes have 6 to 12 points.", "The remaining notes are on the crystal's structure and ground state.", "In our tests on UO₂, CeO₂ and CeF₃, the gap in r²SCAN+U was about 1 to 3 eV too narrow (against the measured gaps in Chen and Kaltsoyannis, J. Phys. Chem. C 126, 11426, 2022; Lukens et al., Chemical Science, 2023; and Itoh et al., Journal of Luminescence, 2009).", "r²SCAN+U can choose the wrong magnetic order, or give one to a crystal that really has none."], "caution": "Some of these results are doubtful; see the notes after them.", "structure": {"cell": {"a": 7.799, "b": 8.484, "c": 13.529, "beta": 123.06}, "sites": [["K", "2a", 0, 0, 0], ["K", "4e", 0.2071, 0.0862, 0.7419], ["Ce", "2d", 0.5, 0, 0.5], ["Br", "4e", 0.1354, 0.177, 0.4395], ["Br", "4e", 0.2546, 0.7108, 0.4204], ["Br", "4e", 0.405, 0.0612, 0.2626]], "relaxed_in": "r²SCAN+U (U = 1 eV on Ce)", "starting_structure": "a calculated one from the Alexandria database"}, "values": {"curie_temperature_K": null}, "ground_state": {"method": "r²SCAN+U", "program": "dft", "energy_above_hull_meV_per_atom": 20, "magnetic_order": "ferromagnetic", "kind_of_order_is_decided_in_this_method": false}, "notes_on_the_results": {"notes": ["The fit is too poor for any of the figures below to be given as a value. Such a misfit comes from couplings of more than two spins, from orbitals that are filled differently in different orders, or from longer couplings than could be fitted.", "They are fitted to E = −Σ J e·e over pairs of unit vectors, so a positive J favours parallel spins. There are 4 couplings, out to 8.5 Å, which take in those of longer bonds. Of the couplings, 1 is too small to tell from none, and taken as none. The fit misses the energies by 0.00 meV per spin, where those energies span 0.00 meV per spin. The spins are Ce 1.0 μB, by the orders' net moments. Spin–orbit coupling is left out, and the functional describes the f moments of Ce badly, so what follows may be far from the truth.", "No coupling reaches 0.01 meV, so its spins are as good as free, and there are no values.", "The remaining notes are on the crystal's structure and ground state.", "The magnetic order is undecided, since the lowest states are too close to rank with confidence. The spins lie 7.8 Å or more apart and hardly couple, so they would be paramagnetic at all but the lowest temperatures."]}, "run_times": {"this_property": ["r²SCAN+U single point, 12 runs (spin-polarised): from 24 s (20 atoms, 12 k-points) to 1.8 min (40 atoms, 9 k-points) on 16 vCPUs (Intel Xeon), summing to 16 min.", "r²SCAN+U single point (20 atoms, 12 k-points, spin-polarised): 83 s on 4 vCPUs (Intel Xeon).", "Together these used 4.3 vCPU-hours."]}}